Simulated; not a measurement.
{"formula": "ScPt5Ga", "space_group": "P4/mmm", "property": "Bader charges", "method": {"name": "r²SCAN, with Bader's analysis of the density", "program": "our DFT code", "known_error": "In our tests on over 100 crystals, our DFT code's and VASP's mean charges of an element differed by 0.01 e in the median, and by about 0.3 e at most, in perchlorates, where our DFT code's match a calculation with all the electrons."}, "notes": ["A Bader charge is not an oxidation state: in a salt it's usually smaller, and in an alloy it also counts how the atoms share the space.", "Our own script averages the atoms' charges, and gives any maximum of the density on a bond between two like atoms of a non-metal or metalloid to those atoms.", "Electrons between the atoms, as in an electride, count as an atom's unless the density has a maximum there.", "The values leave out spin–orbit coupling."], "values": {"mean_charges_e": {"Sc": 1.73, "Pt": -0.51, "Ga": 0.85}, "mean_basin_volumes_Å3": {"Sc": 9.1, "Pt": 18.7, "Ga": 10.2}}, "structure": {"cell": {"a": 3.96, "c": 7.204}, "sites": [["Sc", "1a", 0, 0, 0], ["Pt", "1c", 0.5, 0.5, 0], ["Pt", "4i", 0, 0.5, 0.2799], ["Ga", "1d", 0.5, 0.5, 0.5]], "relaxed_in": "r²SCAN", "starting_structure": "a calculated one from the Alexandria database"}, "ground_state": {"method": "r²SCAN", "program": "our DFT code", "energy_above_hull_meV_per_atom": 33, "magnetic_order": "none"}, "run_times": {"this_property": ["Our DFT code, r²SCAN single point with Bader charges (7 atoms, 810 k-points): 17 s on 4 vCPUs (AMD EPYC)."]}}